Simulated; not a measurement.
{"formula": "ZnInGaO4", "space_group": "R3m", "property": "point defect", "of": {"defect": "In on Ga's site"}, "method": {"name": "HSE06 supercell at one k-point, with the atoms relaxed from where r²SCAN left them after a search in PBEsol, and corrected for its size, with r²SCAN's changes of energy in a larger supercell of 175 atoms", "program": "VASP 6.6.1, with our DFT code for the band gap and the permittivities, and pydefect 0.10.1 for the correction", "known_error": "This sort of defect wasn't checked systematically, but donors' levels deeper than 0.1 eV were 0.3 eV from measured ones on average, and anion vacancies' 0.5 eV; those tests had no larger supercell and no relaxation in the hybrid."}, "notes": ["Charges from +2 to −2 were calculated, in a supercell of 63 atoms whose images lie 9.9 Å apart. There, at one mean-value k-point, away from Γ, VASP relaxed 20 defect structures with PBEsol, and then, with r²SCAN, the best at each charge that the defect held. A relaxation stops, often at its first step in the second functional, once it is predicted to gain under 4 meV more in the first or 8 meV in the second, and that gain is counted. One that runs out of steps may have up to 50 meV left. The size correction (after Kumagai and Oba) uses a static permittivity of 9.4 to 13.0 by axis.", "An electron that might trap itself beside it wasn't sought. Only the nearest neighbours are listed, so longer bonds may be left out.", "The remaining notes are on the crystal's structure and ground state.", "The gap of an oxide of Zn, Cd, In or tetravalent Sn in r²SCAN is often half the real one."], "caution": "Some of these results are doubtful; see the notes after them.", "values": {"host_band_gap_eV": 3.03, "stable_charges": [0], "further_charges_may_be_stable": true, "transition_levels": []}, "structure": {"cell": {"a": 3.311, "c": 25.764}, "sites": [["Zn", "3a", 0, 0, 0], ["In", "3a", 0, 0, 0.2157], ["Ga", "3a", 0, 0, 0.4316], ["O", "3a", 0, 0, 0.0977], ["O", "3a", 0, 0, 0.3553], ["O", "3a", 0, 0, 0.5074], ["O", "3a", 0, 0, 0.9235]], "relaxed_in": "r²SCAN", "starting_structure": "a calculated one from the Materials Project"}, "ground_state": {"method": "r²SCAN", "program": "our DFT code", "energy_above_hull_meV_per_atom": 22, "magnetic_order": "none"}, "notes_on_the_results": {"notes": ["VASP then relaxed the perfect cell and three of the defect's structures in HSE06, on the same lattice. The perfect cell's atoms moved by up to 0.02 Å, which gained 0.02 eV, and the defect's structures were given the same moves beforehand. The valence-band top is the perfect cell's highest level, moved by r²SCAN's step from its k-point to the true top. The gap of 3.03 eV is HSE06's by our DFT code on r²SCAN's structure, plus the 0.02 eV by which relaxing widened it at the cell's k-point.", "The study in r²SCAN has these doubts. A hole traps itself beside it by 0.26 eV, and in the perfect crystal by perhaps 0.25 eV, so the defect hardly binds it, and the energy and levels at a charge of +1 aren't counted. The hybrid started only from its structures, so a level beside a charge of +1 isn't settled here either.", "With r²SCAN, VASP also relaxed the states that are stable or nearly so in a larger supercell, of 175 atoms whose images lie 12.8 Å apart, and corrected them likewise. That changed their energies by +0.02 eV at +1 and −0.04 eV at 0. HSE06 wasn't run in that cell, and its energies at those charges are given the same changes.", "The defect is neutral at every Fermi level, with no level found in the gap. No positive state was found to be stable in the gap (though the crossing (+1/0) lies only 0.10 eV inside the valence band). No negative state was found to be stable in the gap.", "Counting from the valence-band top, the study from r²SCAN's energies, in HSE06's gap of 3.01 eV on r²SCAN's structure, has (+1/0) at 0.26 eV. That study's energy at a charge of +1 isn't plain r²SCAN's, whose self-interaction tends to spread a carrier. The trapped hole's energy is taken from its orbital, as calculated in the same structure without that carrier. Not all of that study's levels are settled.", "At a charge of 0, it has 5 O at 2.06 to 2.10 Å, where Ga had 5 O at 1.91 to 1.97 Å.", "The defect's own relaxation in HSE06 gained 0.06 eV at +2, 0.02 eV at +1 and 0.01 eV at 0.", "HSE06 often makes so wide a gap too narrow, by a few tenths of an eV or, in the widest, by over 2 eV, so levels may lie further from one edge or both than is given, and one just inside the true gap may be missed."]}, "run_times": {"this_property": ["Our DFT code, r²SCAN single point (7 atoms, 121 k-points): 4 s on 4 vCPUs (AMD EPYC).", "Our DFT code, HSE06 single point with band energies (7 atoms, 121 k-points, bands at 3 k-points): 31 s on 16 vCPUs (AMD EPYC).", "Our DFT code, r²SCAN single point with band energies (7 atoms, 432 k-points, bands at 4 k-points): 5 s on 4 vCPUs (AMD EPYC).", "Our DFT code, r²SCAN DFPT Γ-point phonons, permittivity and Born charges with their ground state (7 atoms, 256 k-points, 256-point k-mesh for the density and further k-points of its own for the field's response): 15 s on 16 vCPUs (AMD EPYC).", "pydefect, finite-size charge corrections, 26 runs: 2 to 6 s each on 4 vCPUs (AMD EPYC), summing to 59 s.", "Its runs, timed or not, include those on the perfect crystal, and the semilocal search for the defect's structures."]}}